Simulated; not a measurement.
{"formula": "K2NaCo(CN)6", "space_group": "P2_1/c", "property": "surface energy and band edges", "of": {"face": "(1 0 -1)", "termination": "half a plane of N, with CN at 0.98 Å, half a plane of N at 1.49 Å and C at 1.59 Å beneath it as cut"}, "method": {"name": "r²SCAN on a slab", "program": "dft"}, "notes": ["The cut isn't flat, but goes round some atoms.", "The slab is bare and stoichiometric. A learned potential (PET-OMat) chose its cut and starting positions, from which r²SCAN relaxed it, with its middle held.", "The remaining notes are on the crystal's structure and ground state.", "The gap in r²SCAN is typically 20 to 30% too narrow, by our tests.", "r²SCAN puts the magnetic metals Cr, Fe and Co too low in energy beside many of their compounds, so this crystal's energy above the hull may be too high."], "caution": "Some of these results are doubtful; see the notes after them.", "values": {"surface_energy_J_per_m2": null, "ionisation_energy_eV": null, "electron_affinity_eV": null}, "structure": {"cell": {"a": 6.997, "b": 7.516, "c": 12.257, "beta": 123.5}, "sites": [["K", "4e", 0.2159, 0.0819, 0.7454], ["Na", "2a", 0, 0, 0], ["Co", "2d", 0.5, 0, 0.5], ["C", "4e", 0.2429, 0.1314, 0.4616], ["C", "4e", 0.324, 0.7084, 0.9511], ["C", "4e", 0.4161, 0.0282, 0.3273], ["N", "4e", 0.0803, 0.2115, 0.4351], ["N", "4e", 0.2094, 0.6653, 0.4193], ["N", "4e", 0.3616, 0.0488, 0.2198]], "relaxed_in": "r²SCAN", "starting_structure": "a measured one from the Crystallography Open Database", "slab": {"atoms": 96, "thickness_A": 21.0, "surface_cell": {"a": 7.52, "b": 10.22, "gamma": 90.0}}}, "ground_state": {"method": "r²SCAN", "program": "dft", "energy_above_hull_meV_per_atom": 61, "magnetic_order": "none"}, "notes_on_the_results": {"notes": ["More than 3.5 Å below the face, neighbouring atoms move 0.5 Å against each other as the slab relaxes, so it may no longer be a piece of this crystal. So its figures are unreliable, and none is given as a value.", "The cut breaks 10.4 K–N (2.91 to 3.51 Å) and 5.2 Na–N (2.48 to 2.50 Å) bonds per nm², besides 7.8 K–C (3.21 to 3.31 Å) contacts, for the two new faces together."], "on_the_method": {"known_error": "None applies, since it gives no value."}}, "run_times": {"this_property": ["The learned potential PET-OMat, first guess at the structure, which DFT may not use (32 atoms): 15 s on 4 vCPUs (AMD EPYC).", "The learned potential PET-OMat, screening and relaxations of candidate slabs, 3 runs (at most 128 atoms): from 4.5 min (1 face) to 21 min (13 faces) on 16 vCPUs (AMD EPYC), summing to 31 min.", "r²SCAN relaxation in a fixed cell, 8 runs (cell with vacuum): from 16 s (32 atoms, 9 k-points, 4 steps) to 85 s (96 atoms, 6 k-points, 11 steps) on 16 vCPUs (AMD EPYC), summing to 4.8 min.", "r²SCAN single point, 7 runs (32 atoms): from 19 s (24 k-points) to 70 s (9 k-points, cell with vacuum) on 4 vCPUs, summing to 4.2 min.", "r²SCAN single point, 7 runs (cell with vacuum): from 13 s (64 atoms, 9 k-points) to 37 s (96 atoms, 6 k-points) on 16 vCPUs (AMD EPYC), summing to 2.5 min.", "r²SCAN single point with band energies, 4 runs (cell with vacuum): from 31 s (64 atoms, 9 k-points, bands at 16 k-points) to 80 s (96 atoms, 6 k-points, bands at 14 k-points) on 16 vCPUs (AMD EPYC), summing to 3.4 min.", "r²SCAN single point with band energies, 2 runs (32 atoms, bands at 1 k-point): 12 s (12 k-points) and 14 s (18 k-points) on 4 vCPUs (Intel Xeon).", "HSE06 single point with band energies (32 atoms, 12 k-points, bands at 2 k-points): 25 s on 16 vCPUs (AMD EPYC).", "HSE06 single point, 3 runs (4 k-points, cell with vacuum): from 26 s (32 atoms) to 64 s (64 atoms) on 16 vCPUs (AMD EPYC), summing to 1.9 min.", "Together these used 12 vCPU-hours.", "These runs were for 4 cuts of its faces together."]}}